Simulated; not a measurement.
{"formula": "Y3Ga9Al2", "space_group": "Immm", "property": "surface energy and work function", "of": {"face": "(0 0 1)", "termination": "Y, with 2 Ga at 0.15 Å beneath it as cut"}, "method": {"name": "r²SCAN on a slab", "program": "dft", "known_error": "In our r²SCAN tests, work functions were 0.2 eV too low on average and up to 0.7 (37 faces of 16 crystals), and five elements' mean surface energies within 21% of measurement; compounds' are untested."}, "notes": ["The surface stress is rough: in our test on one face of a metal, it went from 0.8 to 1.9 N/m with the mesh and the thickness.", "The cut breaks 29.5 Y–Ga (3.13 to 3.57 Å) and 9.8 Ga–Ga (2.68 Å) bonds per nm², for the two new faces together.", "The slab is bare and stoichiometric. A learned potential (PET-OMat) chose its cut and starting positions, from which r²SCAN relaxed it. A reconstruction may have been missed, and no other thickness was tried."], "structure": {"cell": {"a": 4.158, "b": 9.796, "c": 12.888}, "sites": [["Y", "2a", 0, 0, 0], ["Y", "4i", 0, 0, 0.3206], ["Ga", "2d", 0.5, 0, 0.5], ["Ga", "8l", 0, 0.2743, 0.1387], ["Ga", "8l", 0, 0.3726, 0.3325], ["Al", "4h", 0, 0.2209, 0.5]], "relaxed_in": "r²SCAN", "starting_structure": "a calculated one from the Alexandria database", "slab": {"atoms": 28, "thickness_A": 12.9, "surface_cell": {"a": 4.16, "b": 9.8, "gamma": 90.0}}}, "values": {"surface_energy_J_per_m2": 0.75, "work_function_eV": 3.86, "tensile_surface_stress_averaged_over_directions_N_per_m": 1.1, "outer_atoms_move_out_from_slab_middle_A": {"Y": -0.22}}, "ground_state": {"method": "r²SCAN", "program": "dft", "energy_above_hull_meV_per_atom": 31, "magnetic_order": "none"}, "run_times": {"this_property": ["The learned potential PET-OMat, first guess at the structure, which DFT may not use (14 atoms): 13 s on 4 vCPUs (AMD EPYC).", "The learned potential PET-OMat, screening and relaxations of candidate slabs, 4 runs (at most 112 atoms): from 61 s (1 face) to 6.0 min (14 faces) on 16 vCPUs (AMD EPYC), summing to 9.4 min.", "r²SCAN relaxation in a fixed cell, 4 runs (cell with vacuum): from 36 s (28 atoms, 36 k-points, 5 steps) to 2.1 min (28 atoms, 45 k-points, 7 steps) on 16 vCPUs (Intel Xeon), summing to 6.6 min.", "r²SCAN single point, 8 runs: from 50 s (28 atoms, 78 k-points, cell with vacuum) to 2.5 min (56 atoms, 49 k-points, cell with vacuum) on 16 vCPUs (Intel Xeon), summing to 13 min.", "Together these used 7.8 vCPU-hours.", "These runs were for 4 cuts of its faces together."]}}